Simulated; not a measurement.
{"formula": "Y2Ni2IBr", "space_group": "P3m1", "property": "band gap", "method": {"name": "HSE06, without phonons or spin–orbit coupling", "program": "dft", "known_error": "In our tests HSE06 closed several narrow gaps, of up to 0.3 eV, and an optical one of 0.75 eV. A zero can also be false where the real crystal has a lower symmetry."}, "notes": ["The calculation keeps the crystal's symmetry, so it could miss a gap that needs orbitals or charges to order, or atoms to pair."], "values": {"band_gap_eV": 0.0, "band_gap_with_spin_orbit_eV": null}, "structure": {"cell": {"a": 3.974, "c": 10.978}, "sites": [["Y", "1a", 0, 0, 0], ["Y", "1a", 0, 0, 0.3304], ["Ni", "1b", "1/3", "2/3", 0.1556], ["Ni", "1c", "2/3", "1/3", 0.1754], ["I", "1b", "1/3", "2/3", 0.5256], ["Br", "1c", "2/3", "1/3", 0.8289]], "relaxed_in": "r²SCAN+rVV10", "starting_structure": "a calculated one from the Open Quantum Materials Database"}, "ground_state": {"method": "r²SCAN+rVV10", "program": "dft", "energy_above_hull_meV_per_atom": 3, "band_gap_eV": 0.0, "band_gap_with_spin_orbit_eV": 0.0, "magnetic_order": "none"}, "notes_on_the_results": {"notes": ["HSE06 with spin–orbit coupling wasn't run, since so plain a metal would have no gap with it either."]}, "run_times": {"this_property": ["HSE06 single point with band energies (6 atoms, 144 k-points, bands at 7 k-points): 53 s on 16 vCPUs (Intel Xeon).", "HSE06 single point (6 atoms, 144 k-points): 25 s on 16 vCPUs (Intel Xeon).", "Together these used 21 vCPU-minutes."]}}